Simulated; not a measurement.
{"formula": "TlAuI6", "space_group": "P-1", "property": "relaxed structure and formation energy", "method": {"name": "r²SCAN+rVV10", "program": "our DFT code"}, "notes": ["The values with spin–orbit coupling rest on a further run, with no atom moved. All the others leave it out. In our tests on six compounds, our DFT code and VASP differed by 0.01 eV per atom on average in the coupling's effect on the formation energy.", "The hull is built from a list of measured and predicted phases of these elements, in the same method. Most of those were relaxed by a learned potential and then loosely by DFT, which in a few left the potential's cell as it was.", "In our tests the cohesive energies of 22 transition metals missed by 0.4 eV per atom on average, and a compound carries its elements' errors in proportion.", "Without spin–orbit coupling, which lowers free atoms of Tl, Pb, Bi and Po, the cohesive energy is too high.", "A label such as I1 counts that element's sites, in the structure's order.", "The formation energy is relative to hcp Tl, fcc Au and solid I₂."], "caution": "Some of these results are doubtful; see the notes after them.", "values": {"formation_energy_eV_per_atom": -0.207, "energy_above_hull_meV_per_atom": 14, "cohesive_energy_eV_per_atom": 2.07, "band_gap_eV": 0.73, "gap_is_direct": false, "least_direct_gap_eV": 0.87, "density_g_per_cm3": 6.06, "volume_Å3_per_atom": 39.85, "magnetic_order": "none", "formation_energy_with_spin_orbit_eV_per_atom": -0.181, "band_gap_with_spin_orbit_eV": 0.64, "least_direct_gap_with_spin_orbit_eV": 0.8, "dimensions_of_bonding": 3, "is_polar": false, "nearest_neighbours_Å": {"Au–I": 2.65, "I–I": 2.83, "Tl–I": 3.47}, "neighbours": {"Tl": "8 I at 3.47 to 3.88 Å [TlI₈ hexagonal bipyramid; 2 more I at 4.41 Å]", "Au": "4 I (2 at 2.65 and 2 at 2.66 Å) [AuI₄ square]", "I1": "2 I at 2.83 and 3.30 Å (174° apart) and 1 Tl at 3.78 Å", "I2": "1 Au at 2.66 Å, 1 I at 3.30 Å (Au–I–I 99°) and 1 Tl at 3.88 Å", "I3": "1 Au at 2.65 Å and 2 Tl at 3.47 and 3.63 Å"}, "lowest_mixture_of_other_formulas": [{"formula": "TlAuI4", "space_group": "P2_1/c", "share_of_atoms": 0.75, "formation_energy_eV_per_atom": -0.294, "structure_is_by_analogy": true}, {"formula": "I2", "share_of_atoms": 0.25}], "energy_above_that_mixture_meV_per_atom": 14}, "structure": {"cell": {"a": 4.772, "b": 8.829, "c": 7.876, "alpha": 91.54, "beta": 105.73, "gamma": 92.76}, "sites": [["Tl", "1a", 0, 0, 0], ["Au", "1e", 0.5, 0.5, 0], ["I", "2i", 0.2139, 0.112, 0.5906], ["I", "2i", 0.2595, 0.6294, 0.2311], ["I", "2i", 0.4156, 0.7444, 0.8093]], "relaxed_in": "r²SCAN+rVV10", "before_relaxation": {"source": "a guess, made by putting other elements into another crystal's structure, and relaxing or resizing it with learned potentials", "space_group": "P-1", "cell": {"a": 5.032, "b": 8.137, "c": 8.842, "alpha": 94.29, "beta": 103.58, "gamma": 93.33}, "sites": [["Tl", "1a", 0, 0, 0], ["Au", "1e", 0.5, 0.5, 0], ["I", "2i", 0.2089, 0.1105, 0.5913], ["I", "2i", 0.2515, 0.649, 0.2012], ["I", "2i", 0.4093, 0.7467, 0.8173]]}}, "notes_on_the_results": {"notes": ["DFT reaches this structure both by itself and after a learned potential has taken the relaxation's first steps. No distortion of lower symmetry was looked for, except any that an order of spins or orbitals brings, so the crystal may be unstable against one.", "Through its 8 I, Tl shares edges with 2 Tl and 2 Au, and corners with 2 Au. Through its 4 I, Au shares edges with 2 Tl, and corners with 2 Tl.", "Learned potentials relaxed some other structures of this formula and put them higher, and DFT didn't calculate them, so one may still be lower.", "No moments survive from a start with parallel spins.", "The band gap is indirect, from the zone-boundary point k = (0.5, −0.5, 0) to the zone-boundary point k = (0, 0.5, −0.5). The least direct gap lies at the zone-boundary point k = (0, 0.5, −0.5). Here k is in the reciprocal axes of the conventional cell.", "In our tests on compounds of Rh, Ir, Pd, Pt or Au with oxygen or a halogen, so narrow a gap in r²SCAN+rVV10 was typically 45 to 65% narrower than HSE06's, which may itself be too wide."], "on_the_method": {"known_error": "On compounds with a large volume per atom in our tests, it missed measured formation enthalpies by 0.06 eV per atom and volumes by 1.7% on average. Its competing phases and elements may have used any of our builds. Put on one zero, their energies agreed within 0.13 meV per atom in nine of ten, but about one magnetic run in fifty ended in another state."}}, "run_times": {"relaxation_and_ground_state": ["The learned potential PET-MAD, first guess at the structure, which DFT may not use (8 atoms): 15 s on 4 vCPUs (AMD EPYC).", "Our DFT code, r²SCAN+rVV10 single point, 2 runs (8 atoms): 20 s (48 k-points) and 38 s (36 k-points, spin-polarised) on 4 vCPUs (Intel Xeon).", "Our DFT code, r²SCAN+rVV10 single point, 2 runs (8 atoms): 5 s (36 k-points, spin-polarised) and 6 s (160 k-points) on 16 vCPUs (AMD EPYC).", "Our DFT code, r²SCAN+rVV10 relaxation, 5 runs (8 atoms): from 8 s (60 k-points, 2 steps) to 84 s (144 k-points, 7 steps) on 16 vCPUs (Intel Xeon), summing to 3.1 min.", "Our DFT code, r²SCAN+rVV10 single point with band energies, 2 runs (8 atoms, 84 k-points): 8 s (bands at 214 k-points) and 22 s (bands at 59 k-points) on 16 vCPUs.", "Our DFT code, r²SCAN+rVV10+SOC single point with band energies (8 atoms, 48 k-points, bands at 13 k-points): 18 s on 16 vCPUs (Intel Xeon).", "Together these used 71 vCPU-minutes."]}}